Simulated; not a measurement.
{"formula": "Rb3PbHg2F9", "space_group": "P-3m1", "property": "band gap", "method": {"name": "HSE06, without phonons or spin–orbit coupling, but for the values that name the coupling", "program": "dft", "known_error": "In our tests on 150 semiconductors to which it gave 1 to 4 eV, HSE06 missed the measured gap by 0.3 eV on average, and was up to about 1 eV too narrow in ionic ones."}, "notes": ["HSE06's band edges were sought on its k-mesh, at points where the ground state's bands lie at or near their edges, and where its own levels pointed to a narrower gap. So a place that symmetry doesn't fix is usually taken from those bands, and is only rough.", "The change that spin–orbit coupling makes to the gap is from HSE06 made self-consistent with it.", "In our tests on five halides of Tl or Pb, HSE06's gap with the coupling was 0.4 to 1.0 eV narrower than the measured one.", "Coordinates of k are in the reciprocal axes of the conventional cell."], "values": {"band_gap_eV": 2.58, "gap_type": "indirect", "valence_top_at": "H", "conduction_bottom_at": "A", "least_direct_gap_eV": 3.84, "least_direct_gap_at": "near k = (0.12, 0.1, 0.46)", "band_gap_with_spin_orbit_eV": 2.5, "least_direct_gap_with_spin_orbit_eV": 3.77}, "structure": {"cell": {"a": 6.464, "c": 8.217}, "sites": [["Rb", "1a", 0, 0, 0], ["Rb", "2d", "1/3", "2/3", 0.2842], ["Pb", "1b", 0, 0, 0.5], ["Hg", "2d", "1/3", "2/3", 0.8349], ["F", "3e", 0.5, 0, 0], ["F", "6i", 0.1636, 0.8364, 0.6858]], "relaxed_in": "r²SCAN", "starting_structure": "a calculated one from the Alexandria database"}, "ground_state": {"method": "r²SCAN", "program": "dft", "energy_above_hull_meV_per_atom": 22, "band_gap_eV": 1.63, "band_gap_with_spin_orbit_eV": 1.55, "magnetic_order": "none"}, "run_times": {"this_property": ["HSE06 single point with band energies, 2 runs (15 atoms): 18 s (18 k-points, bands at 1 k-point) and 27 s (36 k-points, bands at 4 k-points) on 16 vCPUs (Intel Xeon).", "HSE06+SOC single point with band energies (15 atoms, 18 k-points, bands at 1 k-point): 72 s on 32 vCPUs (Intel Xeon).", "Together these used 50 vCPU-minutes."]}}